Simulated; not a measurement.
{"material": "amorphous SiO₂/largely crystalline HfO₂ with an oxide layer of 50% Be and 50% Y", "family": "dipole layers between amorphous silica and largely crystalline hafnia", "design": {"dopant": "Be", "codopant": "Y", "share": 50}, "added_cations_1e14_per_cm2": {"Be": 3.63, "Y": 3.63}, "method": "Learned potentials made this structure. NEP89 quenched the two films, and PET-MAD relaxed them, and then, with every mass set to 25 u, melted the middle of the stack at 5000 K, held it at 3200 K for 4.5 ps, cooled it to 1400 K in 9 ps and then to 100 K, and relaxed it. r²SCAN at 500 eV (PAW, Γ point, dipole correction) then relaxed it for up to 12 steps, towards 0.12 eV/Å. Atoms tagged 0 stayed where the potentials put them, and those tagged 2 moved as one body. The undoped stacks' and crystalline oxides' values were calculated beforehand in the DFT code, with the same PAW files. A threshold shift is the vacuum step of a blank, which is the same stack with a layer of HfO₂, less this stack's.", "check_against_measurements": "This method missed its check: for six elements, differences between mean shifts were 0.32 V off, where 0.25 was allowed and predicting no change gives 0.44. That supports a large change's direction, and not its size. The other quantities are unchecked. No measured shift was compared for Be. Measured with Y alone, in other stacks: −0.14 V for 0.1 nm of its oxide, and −0.22 V for 0.7 nm (Zheng et al., IEEE Transactions on Electron Devices, 2022).", "limits": "There is no silicon channel, gate metal or fixed charge, and the layer was put at the interface by hand. The potentials have no explicit long-range electrostatics. PET-MAD's energies favour large dipoles more than r²SCAN's do, so it probably exaggerates differences between layers. The slab's free faces can set its gap. The melt's height is fixed by an assumed volume for each oxide, which the added thickness mostly repeats.", "note": "This is one small glass. Its step scatters from glass to glass by 0.6 to 1.2 V, depending on the layer, so only the mean of many is a prediction. A state's shares are as the DFT code divides it among the atoms, and another division would give other shares.", "zero_of_the_shifts": "The blank only adds HfO₂ to HfO₂, which should shift nothing, yet its vacuum step lies 0.26 ± 0.05 V from that of the stack with no layer, for an unknown cause. So the zero of these shifts is unsure by about that much, and those from the blank were mostly more negative than the measured ones. This layer's mean shift is negative from the blank and positive from the stack with no layer, so the calculation doesn't show which way it moves a threshold.", "threshold_shift_of_all_cells_V": {"mean": -0.148, "standard_error": 0.07, "cells": 128, "mean_from_the_stack_with_no_layer": 0.117}, "r2SCAN": {"vacuum_step_hafnia_less_silica_eV": -1.542, "slab_gap_eV": 4.011, "highest_filled_state_shares": {"O": 0.95, "Si": 0.03, "Hf": 0.01, "Y": 0.01, "Be": 0.0}, "lowest_empty_state_shares": {"O": 0.4, "Si": 0.0, "Hf": 0.59, "Y": 0.01, "Be": 0.0}, "threshold_shift_V": 0.017, "largest_force_left_eV_per_angstrom": 1.289, "dopants": {"Be": {"effective_coordination_number": 3.28, "oxygen_bond_angstrom": 1.582, "share_of_its_oxygens_on_Si": 0.43, "share_of_its_oxygens_on_Hf": 0.64}, "Y": {"effective_coordination_number": 5.62, "oxygen_bond_angstrom": 2.3, "share_of_its_oxygens_on_Si": 0.46, "share_of_its_oxygens_on_Hf": 0.71}}, "Si_O_Si_bridges": 41, "oxygens_on_one_Si": 14, "O_O_bonds": 0}, "structure_from_the_learned_potentials": {"cell_angstrom": [10.5, 10.5, 28.0], "elements": "O Si Si O O O Si O O O O Si O Si Si O Si Si O O O Si Si O O O O O O O O O Si O O O Si Si O O O Si O O O O Si O Si O Si O O O O Si O O Si Si O O Si Si O O Si O Si O O O Hf O O Hf O O Hf O O O Hf Hf Hf O O Hf O O Hf O O Hf O O O Hf O O O O O O Hf Hf O O O O O O O O O O O Hf Hf O O O O O O Hf Hf O O Hf O O Hf Hf Hf O O O O Hf O Hf Hf Hf O O O O O Y O Be O Y Y Be O O O Be Y Be", "tags": "110111100111101011111011101101111001010000000011000001100111110010010000122122112221122122111222111111122111211212221221112122122211222221111221111111111111111111", "positions_angstrom": [[1.387, 2.518, 9.507], [1.626, 8.042, 9.256], [0.545, 3.571, 8.665], [2.275, 9.601, 15.086], [10.48, 4.603, 9.798], [1.467, 3.251, 12.296], [5.901, 7.954, 11.46], [4.433, 6.752, 5.078], [5.133, 9.379, 5.574], [9.92, 9.732, 10.539], [4.86, 5.522, 9.285], [9.959, 6.041, 10.279], [7.536, 9.782, 14.857], [8.955, 9.348, 6.714], [4.929, 5.857, 15.707], [5.259, 4.156, 5.134], [0.807, 9.808, 11.423], [7.671, 9.62, 13.251], [4.963, 4.615, 11.876], [5.126, 0.5, 10.324], [5.061, 5.455, 14.114], [8.358, 6.497, 7.968], [4.191, 5.808, 12.631], [9.63, 6.088, 11.85], [1.127, 0.905, 11.643], [4.256, 7.725, 7.515], [8.592, 6.44, 9.534], [0.356, 7.265, 9.814], [6.817, 6.023, 7.892], [3.519, 0.154, 12.69], [0.832, 9.268, 12.943], [6.317, 9.207, 12.402], [5.891, 10.075, 9.269], [9.848, 2.943, 7.69], [9.446, 10.3, 7.928], [8.675, 8.391, 12.857], [4.066, 5.213, 5.512], [4.333, 1.024, 11.658], [5.896, 3.523, 7.544], [5.955, 1.586, 5.618], [10.474, 4.151, 5.401], [6.244, 3.152, 5.998], [1.408, 8.662, 7.751], [2.59, 8.597, 5.51], [10.284, 9.016, 5.789], [8.441, 7.936, 7.288], [8.426, 6.805, 12.68], [9.199, 1.677, 9.973], [6.064, 0.06, 6.232], [7.864, 3.404, 5.812], [1.165, 8.214, 6.218], [2.559, 4.74, 5.064], [1.379, 4.453, 7.567], [7.463, 10.392, 9.553], [3.971, 7.139, 15.71], [1.242, 4.994, 6.016], [0.971, 6.608, 6.047], [2.664, 6.802, 9.224], [1.796, 2.296, 11.064], [9.107, 0.172, 9.475], [5.724, 8.527, 9.905], [6.835, 4.084, 9.931], [9.262, 3.897, 6.476], [3.867, 6.323, 8.305], [4.542, 7.274, 12.017], [5.434, 0.229, 7.732], [4.122, 8.143, 5.917], [1.928, 9.177, 10.376], [6.134, 4.733, 8.605], [9.126, 5.378, 7.118], [7.634, 10.082, 6.075], [3.843, 5.244, 7.111], [5.603, 3.318, 13.707], [5.541, 7.706, 21.119], [5.54, 10.43, 20.926], [10.003, 5.776, 15.304], [9.04, 7.706, 21.118], [7.292, 5.22, 22.88], [1.927, 0.145, 18.738], [7.614, 3.876, 18.644], [9.043, 10.429, 20.926], [0.29, 2.779, 22.93], [9.041, 3.927, 22.507], [9.052, 0.146, 18.856], [0.099, 2.538, 17.142], [3.79, 5.221, 22.881], [9.039, 2.456, 21.118], [0.619, 7.642, 17.502], [3.79, 8.029, 22.933], [7.29, 2.778, 22.936], [7.137, 7.642, 17.648], [9.128, 6.841, 17.288], [0.071, 1.75, 15.287], [9.042, 9.176, 22.509], [0.291, 8.028, 22.932], [0.292, 10.471, 22.883], [0.652, 4.76, 14.271], [2.143, 5.056, 18.819], [7.27, 6.479, 19.21], [7.222, 3.786, 12.47], [7.64, 9.544, 18.044], [4.466, 0.333, 16.741], [3.412, 3.556, 18.466], [0.29, 5.221, 22.881], [2.041, 3.926, 22.507], [9.201, 5.118, 18.642], [5.79, 2.186, 17.771], [8.784, 1.622, 17.39], [7.29, 10.469, 22.883], [5.317, 8.685, 17.826], [6.789, 2.699, 15.058], [9.042, 5.18, 20.923], [3.792, 0.758, 19.278], [2.042, 10.429, 20.926], [5.541, 5.18, 20.925], [5.541, 2.455, 21.12], [0.41, 7.717, 15.411], [5.541, 3.927, 22.508], [7.29, 6.591, 21.407], [1.545, 5.923, 17.115], [8.439, 6.123, 14.134], [0.35, 3.892, 18.777], [2.041, 2.455, 21.118], [7.283, 1.194, 19.355], [3.791, 2.779, 22.934], [3.79, 1.34, 21.409], [3.98, 2.412, 16.788], [7.291, 8.028, 22.935], [2.04, 5.18, 20.924], [2.041, 9.176, 22.508], [0.289, 1.29, 19.224], [3.786, 6.152, 19.276], [0.29, 6.59, 21.406], [5.542, 9.177, 22.509], [0.289, 1.34, 21.408], [2.04, 7.707, 21.116], [3.791, 10.47, 22.884], [0.063, 9.416, 18.398], [5.555, 1.771, 12.437], [3.712, 8.977, 16.351], [2.014, 1.57, 17.236], [7.29, 1.341, 21.409], [3.79, 6.591, 21.407], [5.593, 0.142, 18.535], [8.192, 0.612, 12.799], [4.594, 4.477, 16.477], [3.745, 2.455, 14.773], [0.318, 6.514, 19.288], [6.299, 6.29, 16.478], [5.457, 4.692, 18.706], [2.399, 8.847, 17.822], [6.462, 4.652, 11.387], [9.592, 4.281, 16.658], [8.366, 1.307, 14.994], [2.039, 1.067, 13.985], [1.582, 4.568, 13.093], [7.012, 6.703, 11.756], [2.656, 5.632, 12.857], [3.393, 2.147, 10.97], [7.334, 2.413, 18.215], [7.465, 2.067, 11.156], [1.144, 8.713, 14.378]]}, "structure_after_r2SCAN": {"cell_angstrom": [10.5, 10.5, 28.0], "elements": "O Si Si O O O Si O O O O Si O Si Si O Si Si O O O Si Si O O O O O O O O O Si O O O Si Si O O O Si O O O O Si O Si O Si O O O O Si O O Si Si O O Si Si O O Si O Si O O O Hf O O Hf O O Hf O O O Hf Hf Hf O O Hf O O Hf O O Hf O O O Hf O O O O O O Hf Hf O O O O O O O O O O O Hf Hf O O O O O O Hf Hf O O Hf O O Hf Hf Hf O O O O Hf O Hf Hf Hf O O O O O Y O Be O Y Y Be O O O Be Y Be", "tags": "110111100111101011111011101101111001010000000011000001100111110010010000122122112221122122111222111111122111211212221221112122122211222221111221111111111111111111", "positions_angstrom": [[1.434, 2.537, 9.462], [1.667, 8.082, 9.241], [0.545, 3.571, 8.665], [2.004, 10.186, 14.855], [10.534, 4.63, 9.797], [1.5, 3.3, 12.271], [5.93, 7.976, 11.246], [4.433, 6.752, 5.078], [5.133, 9.379, 5.574], [9.917, 9.87, 10.445], [4.863, 5.522, 9.272], [10.041, 6.082, 10.261], [7.445, 9.32, 14.806], [8.955, 9.348, 6.714], [4.766, 6.524, 15.237], [5.259, 4.156, 5.134], [0.851, 9.909, 11.237], [7.598, 9.502, 13.158], [4.94, 4.692, 11.703], [4.875, 0.248, 10.366], [5.017, 5.882, 13.764], [8.358, 6.497, 7.968], [4.124, 5.946, 12.308], [9.644, 6.039, 11.822], [1.195, 0.975, 11.599], [4.256, 7.725, 7.515], [8.681, 6.471, 9.512], [0.43, 7.348, 9.939], [6.817, 6.023, 7.892], [3.629, 0.672, 12.921], [0.87, 9.134, 12.606], [6.201, 9.126, 12.38], [5.905, 10.188, 9.272], [9.848, 2.943, 7.69], [9.446, 10.3, 7.928], [8.639, 8.43, 12.514], [4.066, 5.213, 5.512], [4.39, 1.177, 11.616], [5.896, 3.523, 7.544], [5.955, 1.586, 5.618], [10.474, 4.151, 5.401], [6.244, 3.152, 5.998], [1.408, 8.662, 7.751], [2.59, 8.597, 5.51], [10.284, 9.016, 5.789], [8.441, 7.936, 7.288], [8.395, 6.824, 12.516], [9.326, 1.817, 9.936], [6.064, 0.06, 6.232], [7.864, 3.404, 5.812], [1.165, 8.214, 6.218], [2.559, 4.74, 5.064], [1.379, 4.453, 7.567], [7.41, 10.78, 9.605], [3.843, 7.835, 15.13], [1.242, 4.994, 6.016], [0.971, 6.608, 6.047], [2.662, 6.805, 9.216], [1.86, 2.347, 11.006], [9.093, 0.326, 9.425], [6.029, 8.591, 9.731], [6.899, 4.139, 9.91], [9.262, 3.897, 6.476], [3.867, 6.323, 8.305], [4.481, 7.338, 11.536], [5.434, 0.229, 7.732], [4.122, 8.143, 5.917], [1.995, 9.35, 10.186], [6.134, 4.733, 8.605], [9.126, 5.378, 7.118], [7.634, 10.082, 6.075], [3.843, 5.244, 7.111], [5.588, 3.517, 13.483], [5.383, 8.576, 20.586], [5.381, 11.299, 20.393], [10.223, 6.264, 14.987], [8.882, 8.575, 20.585], [7.134, 6.09, 22.348], [1.819, 0.926, 18.176], [7.379, 4.715, 18.206], [8.885, 11.299, 20.393], [0.132, 3.649, 22.398], [8.882, 4.797, 21.974], [8.934, 0.992, 18.356], [-0.071, 3.339, 16.617], [3.631, 6.09, 22.348], [8.88, 3.325, 20.585], [0.517, 8.419, 17.052], [3.631, 8.898, 22.4], [7.132, 3.648, 22.403], [7.19, 8.551, 16.705], [9.068, 7.586, 16.761], [-0.242, 2.032, 15.04], [8.884, 10.046, 21.976], [0.133, 8.898, 22.399], [0.133, 11.34, 22.35], [0.853, 4.785, 14.357], [1.988, 5.794, 18.346], [7.189, 7.456, 18.559], [7.286, 4.134, 12.437], [7.621, 10.578, 17.091], [4.175, 1.047, 16.322], [3.318, 4.358, 18.169], [0.131, 6.09, 22.348], [1.883, 4.796, 21.974], [8.973, 5.953, 18.178], [5.693, 2.852, 17.238], [8.615, 2.563, 17.072], [7.132, 11.339, 22.35], [5.328, 9.48, 17.257], [6.728, 2.583, 14.712], [8.884, 6.05, 20.39], [3.642, 1.646, 18.729], [1.883, 11.298, 20.393], [5.383, 6.05, 20.392], [5.383, 3.325, 20.587], [0.291, 8.27, 15.016], [5.383, 4.796, 21.975], [7.132, 7.461, 20.874], [1.331, 6.568, 16.6], [8.456, 6.349, 14.031], [0.185, 4.701, 18.341], [1.883, 3.324, 20.585], [7.118, 1.929, 18.86], [3.632, 3.649, 22.401], [3.632, 2.21, 20.876], [3.846, 3.22, 16.532], [7.133, 8.898, 22.402], [1.881, 6.05, 20.391], [1.882, 10.046, 21.975], [0.174, 2.076, 18.677], [3.559, 7.061, 18.744], [0.131, 7.46, 20.874], [5.383, 10.046, 21.976], [0.131, 2.21, 20.875], [1.882, 8.576, 20.583], [3.632, 11.34, 22.351], [-0.098, 10.26, 17.723], [5.711, 2.011, 12.099], [3.615, 9.647, 15.933], [1.875, 2.385, 16.663], [7.131, 2.21, 20.876], [3.632, 7.461, 20.874], [5.446, 0.915, 18.032], [8.061, 0.54, 12.937], [4.339, 5.258, 16.146], [3.738, 3.171, 14.494], [0.176, 7.353, 18.78], [6.094, 6.974, 16.08], [5.384, 5.863, 18.165], [2.336, 9.55, 17.472], [6.493, 4.87, 11.291], [9.37, 5.027, 16.288], [8.185, 1.164, 15.142], [1.978, 1.745, 14.035], [1.631, 4.674, 13.024], [6.978, 6.674, 11.598], [2.58, 5.766, 12.541], [3.449, 2.261, 10.868], [7.176, 3.226, 17.758], [7.784, 2.347, 11.296], [1.112, 9.17, 14.067]]}, "run_times": ["melt and quench of 2 cells with the learned potential PET-MAD, 64 runs (162 atoms): 2,547 to 5,842 s each on 4 vCPUs (AMD EPYC, Intel Xeon).", "r²SCAN relaxation, 128 runs (162 atoms): 96 to 943 s each on 16 vCPUs (AMD EPYC, Intel Xeon).", "HSE06 single point, 4 runs (162 atoms): 410 to 901 s each on 16 vCPUs (AMD EPYC, Intel Xeon)."]}